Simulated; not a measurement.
{"formula": "GeSiSe3", "space_group": "C2/m", "property": "lattice thermal conductivity", "of": {"temperature_K": 300}, "method": {"name": "the phonons' Boltzmann equation with three-phonon, four-phonon and isotope scattering, and wave-like tunnelling between branches, on forces from r²SCAN+rVV10", "program": "The DFT code, phono3py 4.13 and FourPhonon 1.3, with our own scripts for the force constants", "known_error": "In our test of r²SCAN+rVV10 near 300 K on 14 crystals of layers or chains, and none of molecules, it was typically a factor of 1.4 from the measured value, and mostly too high."}, "notes": ["The crystal is taken as perfectly ordered, and any mixing of its elements on one kind of site, as in a solid solution, would usually lower the conductivity, and greatly if their masses differ widely.", "The conductivity is a mean over directions, for the perfect lattice as it is at 0 K, whether or not that survives to this temperature.", "The force constants were fitted to the forces in 142 randomly displaced supercells, with Born charges found by perturbation theory with r²SCAN.", "Across weak bonds the value is the least sure: in three layered crystals, other random supercells moved it by 11 to 24%, and the ratio of the best direction to the worst by up to 37%.", "The strongest bonds set the cubic forces' share, which says little of a loosely held atom.", "The carriers' medians are weighted by the heat that each mode carries, and that of the free path needn't be the product of the other two. These medians follow whichever modes still carry the heat, so more scattering can raise them.", "The carriers' speed along a direction is only its part that way, and the figures that name no direction are of the mean.", "Branches are counted from the lowest at each wavevector.", "The phonons' mesh has 950 wavevectors, and a listed mode's share of the heat is that of all its equivalent wavevectors together. The modes nearest Γ also stand for the longer waves that the mesh misses, so their shares, and those of the lowest frequencies, depend on the mesh.", "Tunnelling between branches is in the conductivity, and is left out of the shares of the heat and of the medians.", "The grains' walls are taken to scatter every phonon. The values by axis within one grain have the bulk crystal's tunnelling.", "An element's sites are numbered in the order in which the structure lists them.", "Wavevectors q are in the reciprocal axes of the conventional cell."], "caution": "Some of these results are doubtful; see the notes after them.", "values": {"conductivity_W_per_m_K": 4.7, "conductivity_by_axis_W_per_m_K": {"a": 3.4, "b": 10, "c": 0.78}, "isotopically_pure_conductivity_W_per_m_K": 4.9, "conductivity_in_100_nm_grains_W_per_m_K": 3.5, "conductivity_by_axis_within_one_100_nm_grain_W_per_m_K": {"a": 2.4, "b": 7.7, "c": 0.5}, "frequency_below_which_heat_is_carried_in_100_nm_grains_cm-1": {"50%": 67, "90%": 139}, "percent_of_heat_by_the_lowest_three_branches_in_100_nm_grains": 29, "lattice_thermal_diffusivity_mm2_per_s": 3.1, "isochoric_heat_capacity_MJ_per_m3_K": 1.51, "heat_carriers": {"median_free_path_nm": 21, "median_speed_km_per_s": 2.1, "median_lifetime_ps": 9.6, "percent_of_heat_capacity_that_carries_half_the_heat": 3.8}, "heat_carriers_along_the_best_direction": {"median_speed_km_per_s": 2.3, "median_lifetime_ps": 8.3, "percent_of_heat_capacity_that_carries_half_the_heat": 3.0}, "heat_carriers_along_the_worst_direction": {"median_speed_km_per_s": 1.1, "median_lifetime_ps": 29, "percent_of_heat_capacity_that_carries_half_the_heat": 0.18}, "frequency_below_which_heat_is_carried_cm-1": {"50%": 54, "90%": 134}, "percent_of_heat_by_frequency_cm-1": {"0 to 20": 7, "20 to 40": 24, "40 to 60": 23, "60 to 80": 12, "80 to 100": 11, "100 to 120": 8, "120 to 140": 7, "140 to 160": 2, "160 to 180": 0, "180 to 200": 1, "over 200": 5}, "percent_of_heat_by_branch": {"1": 8, "2": 11, "3": 19, "4": 10, "5": 9, "6": 6, "7 to 30": 37}, "modes_that_carry_the_most_heat": [{"branch": 3, "at": "q = (0, 1/19, 0)", "equivalent_wavevectors": 2, "frequency_cm-1": 24, "speed_km_per_s": 4.7, "lifetime_ps": 64, "percent_of_heat": 1.8}, {"branch": 3, "at": "q = (1/5, 1/19, 0)", "equivalent_wavevectors": 4, "frequency_cm-1": 27, "speed_km_per_s": 3.7, "lifetime_ps": 45, "percent_of_heat": 1.6}, {"branch": 3, "at": "q = (0, 1/19, 1/5)", "equivalent_wavevectors": 4, "frequency_cm-1": 27, "speed_km_per_s": 4.3, "lifetime_ps": 30, "percent_of_heat": 1.4}, {"branch": 2, "at": "q = (1/5, 1/19, 1/5)", "equivalent_wavevectors": 4, "frequency_cm-1": 25, "speed_km_per_s": 4.2, "lifetime_ps": 35, "percent_of_heat": 1.4}, {"branch": 3, "at": "q = (1/5, 0, 0)", "equivalent_wavevectors": 2, "frequency_cm-1": 23, "speed_km_per_s": 4.0, "lifetime_ps": 46, "percent_of_heat": 1.1}, {"branch": 2, "at": "q = (1/5, 1/19, 0)", "equivalent_wavevectors": 4, "frequency_cm-1": 23, "speed_km_per_s": 3.0, "lifetime_ps": 41, "percent_of_heat": 0.9}, {"branch": 2, "at": "q = (2/5, 1/19, 1/5)", "equivalent_wavevectors": 4, "frequency_cm-1": 27, "speed_km_per_s": 3.5, "lifetime_ps": 30, "percent_of_heat": 0.7}, {"branch": 1, "at": "q = (1/5, 0, 0)", "equivalent_wavevectors": 2, "frequency_cm-1": 8, "speed_km_per_s": 1.9, "lifetime_ps": 120, "percent_of_heat": 0.6}], "heat_capacity_weighted_anharmonic_linewidth_percent_of_frequency": 1.1, "cubic_forces_at_classical_thermal_displacements_percent_of_harmonic": 17, "four_phonon_percent_of_heat_carrying_phonons_scattering": 10, "tunnelling_percent_of_conductivity": 2}, "structure": {"cell": {"a": 11.943, "b": 3.627, "c": 11.646, "beta": 91.08}, "sites": [["Ge", "4i", 0.101, 0, 0.1245], ["Si", "4i", 0.3911, 0, 0.296], ["Se", "4i", 0.1478, 0, 0.5868], ["Se", "4i", 0.312, 0, 0.1205], ["Se", "4i", 0.4155, 0, 0.7193]], "relaxed_in": "r²SCAN+rVV10", "starting_structure": "a calculated one from the Alexandria database"}, "ground_state": {"method": "r²SCAN+rVV10", "program": "dft", "energy_above_hull_meV_per_atom": 63, "magnetic_order": "none"}, "notes_on_the_results": {"notes": ["The conductivity would be 12% higher without four-phonon scattering, and 7% lower in the relaxation-time approximation.", "Our own correction for the longest sound waves, which phono3py's mesh samples poorly, gives 6% of the conductivity.", "By the fitted force constants, the lowest optical mode at Γ is 33 cm⁻¹, moving the atoms mostly along b, with 64% of its kinetic energy on Se (29% on Se3 and 21% on Se1) and 28% on Ge; and the lowest mode of the waves that double the cell, at q = (0, 0, 1/2), is 21 cm⁻¹, moving the atoms mostly along b, with 70% of its kinetic energy on Se (27% on Se2 and 23% on Se3) and 23% on Ge. Under 40 cm⁻¹ the fit can be off by tens of cm⁻¹, and can hide a weak instability.", "The fitted force constants give no imaginary phonon.", "Its harmonic spectrum, by frozen waves, leaves it unsettled whether any mode is imaginary.", "The remaining notes are on the crystal's structure and ground state.", "At its size, the gap in r²SCAN+rVV10 is typically 20 to 40% too narrow, by our tests, and can be under half the real one."]}, "run_times": {"this_property": ["Drawing of randomly displaced supercells: 1 s on 4 vCPUs (AMD EPYC).", "r²SCAN+rVV10 single point, 146 runs: from 9 s (30 atoms, 12 k-points) to 39 s (50 atoms, 16 k-points) on 16 vCPUs (AMD EPYC), summing to 42 min.", "r²SCAN DFPT permittivity and Born charges with their ground state (10 atoms, 96 k-points, 324-point k-mesh for the density and further k-points of its own for the field's response): 94 s on 16 vCPUs (AMD EPYC).", "phono3py and FourPhonon, phonon Boltzmann transport with three-phonon scattering and randomly sampled four-phonon processes, after a fit of force constants to given forces (10 atoms, 950 three-phonon q-points): 5.7 min on 16 vCPUs (Intel Xeon).", "Together these used 13 vCPU-hours."]}}